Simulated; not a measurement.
{"formula": "Rb2NpO2Br4", "space_group": "C2/m", "property": "refractive index and optical absorption", "method": {"name": "r²SCAN+rVV10 by independent particles, moved to HSE06's gap, without excitons, local fields, phonons or spin–orbit coupling", "program": "dft", "known_error": "We have no test on magnets, and in our tests on 54 other crystals with direct gaps over 1.2 eV, it missed the refractive index measured below the gap by 3% on average."}, "notes": ["Spin–orbit coupling, which is left out, splits a partly filled f shell, and may change the gap and this spectrum markedly.", "The onsets share the error of HSE06's gap. We have no test on such magnets, and in our tests on four magnetic dioxides of actinides HSE06 missed the measured gap by 0.3 eV on average.", "The remaining notes are on the crystal's structure and ground state.", "A partly filled 5f shell has several states in r²SCAN, and a calculation can end in one that is up to 0.1 eV per atom above the lowest, with another gap and another ranking of the magnetic orders.", "The ground state's moments on neptunium are the spins alone, without the orbital moments that spin–orbit coupling brings. The real moments on neptunium, and their order, may be quite different, or they may vanish.", "r²SCAN puts the filled 5f levels of neptunium too high and the empty ones too low, so the real gap may be much wider than r²SCAN's, as it was by 1.5 to 2 eV in our tests of three dioxides.", "With spin–orbit coupling a gap in r²SCAN+rVV10 is usually too narrow, so it needn't be nearer the real one than the gap without.", "r²SCAN+rVV10 can choose the wrong magnetic order, or give one to a crystal that really has none."], "caution": "Some of these results are doubtful; see the notes after them.", "values": {"refractive_index_at_long_wavelengths": 1.8, "electronic_permittivity": 3.24, "refractive_index_at_589_nm": 1.86, "refractive_index_at_589_nm_by_polarisation": {"at 40° from a": 1.76, "at 47° from c": 1.89, "along b": 1.93}, "birefringence_at_long_wavelengths": 0.107, "birefringence_at_589_nm": 0.168, "abbe_number": null, "onset_of_direct_absorption_at_1_per_μm_eV": 3.09, "onset_above_band_gap_eV": 0.35, "onset_of_direct_absorption_at_10_per_μm_eV": 3.68, "direct_absorption_at_589_nm_per_μm": 0, "efficiency_of_an_ideal_solar_cell_0.5_μm_thick_by_direct_absorption_percent": 3.2}, "structure": {"cell": {"a": 11.843, "b": 7.783, "c": 5.893, "beta": 97.5}, "sites": [["Rb", "4i", 0.3465, 0, 0.2091], ["Np", "2a", 0, 0, 0], ["O", "4i", 0.1186, 0, 0.8498], ["Br", "8j", 0.1102, 0.2582, 0.2782]], "relaxed_in": "r²SCAN+rVV10", "starting_structure": "a calculated one, made by putting other elements into a structure from the Materials Project or the Crystallography Open Database and relaxing it with the learned potential PET-OMat"}, "ground_state": {"method": "r²SCAN+rVV10", "program": "dft", "energy_above_hull_meV_per_atom": 9, "magnetic_order": "antiferromagnetic"}, "notes_on_the_results": {"notes": ["Every transition is moved up by 1.40 eV, which makes the least direct gap 2.73 eV, as in HSE06. That is also its band gap.", "The transition across r²SCAN+rVV10's least direct gap is forbidden or nearly so: its Kane energy 2|p|²/m is under 0.01 eV. No transition at that point up to 3.0 eV higher has a mean Kane energy of 1 eV.", "Direct absorption that is under 1 per μm, but can still matter in a thick piece, begins at the least direct gap of 2.73 eV.", "Some polarisation reaches 1 per μm at 3.07 eV, and at 5.10 eV all of them do, a spread of 2.03 eV. The first polarisation lies at 3° from b and the last at 35° from a, 89° apart.", "Up to 10 eV, the mean ε₂, smoothed by 0.1 eV, has 6 peaks, of which the lowest in energy and the most prominent are 2.2 at 3.8 eV, 1.6 at 7.7 eV, 3.0 at 8.7 eV and 3.8 at 9.2 eV.", "The mean index rises by 0.0608 from 656 to 486 nm, for an Abbe number of 14.2, which doesn't count, since the crystal absorbs at or near those wavelengths.", "Sunlight (AM1.5G) offers 3.7 mA/cm² above the band gap of 2.73 eV, of which a film 500 nm thick on a mirror, with no reflection at its front, absorbs 1.4. With only the radiative loss of a perfect absorber with that gap, a film's efficiency would be 3.2%. That is as uncertain as the absorption near the edge.", "The shift exceeds the gap that it corrects, so the strength of the absorption near the edge is uncertain. Where that absorption is strong, the index is uncertain too, even at long wavelengths. In a magnet one shift for all transitions is crude, and those within an ion's own shell, which colour many such crystals, are missing. With Np, spin–orbit coupling could lower the edge by anything from almost nothing to about 1.2 eV, and no value from this spectrum is corrected for that. If p, d or f levels of Np form a band edge, spin–orbit coupling mixes them, which can brighten a weak or forbidden transition, though not one that parity forbids, and can shrink the spread between polarisations. r²SCAN+rVV10 misplaces the f levels of Np, so the transitions from or to them are unreliable.", "The remaining notes are on the crystal's structure and ground state.", "The crystal lies 9 meV per atom above another structure of this formula, one built by analogy with a form of Cs₂UO₂Br₄, in space group P2_1/c."]}, "run_times": {"this_property": ["HSE06 single point with band energies, 2 runs (18 atoms, 18 k-points, bands at 6 k-points, spin-polarised): 5.5 to 6.8 min each on 32 vCPUs (Intel Xeon).", "PBEsol+U single point, 2 runs (18 atoms, 6 k-points, spin-polarised): 18 to 20 s each on 4 vCPUs (Intel Xeon).", "PBEsol+U search for the lowest filling of the orbitals (18 atoms, 6 k-points, spin-polarised, light settings): 76 s on 4 vCPUs (Intel Xeon).", "r²SCAN+rVV10 single point with independent-particle optics, 2 runs (18 atoms, 128 k-points, spin-polarised): 2.3 min (1 k-point for the optics, 53 empty bands) and 50 min (119 empty bands, k·p interpolation between the k-points) on 16 vCPUs (Intel Xeon).", "Together these used 21 vCPU-hours."]}}